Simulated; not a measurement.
{"formula": "AgTaCl6", "space_group": "R-3", "property": "refractive index and optical absorption", "method": {"name": "r²SCAN+rVV10 by independent particles, moved to HSE06's gap, without excitons, local fields, phonons or spin–orbit coupling", "program": "dft", "known_error": "In our tests on 54 crystals with direct gaps over 1.2 eV, it missed the refractive index measured below the gap by 3% on average, while Abbe numbers were about a quarter too high, and absorption near the edge was often only half the measured."}, "notes": ["The onsets share the error of HSE06's gap. In our tests on nine compounds of Cu with an early transition metal, HSE06 was usually too wide, by 0.3 eV on average, and in two such oxides of Ag it was within 0.25.", "Coordinates of k are in the reciprocal axes of the conventional cell.", "The remaining notes are on the crystal's structure and ground state.", "r²SCAN+rVV10 puts Cu's and Ag's filled d levels too high, so such a compound's gap is typically 1 to 2 eV too narrow, and can close."], "values": {"refractive_index_at_long_wavelengths": 2.17, "electronic_permittivity": 4.7, "refractive_index_at_589_nm": 2.32, "refractive_index_at_589_nm_by_polarisation": {"across c": 2.3, "along c": 2.36}, "birefringence_at_long_wavelengths": 0.037, "birefringence_at_589_nm": 0.057, "abbe_number": 8.3, "onset_of_direct_absorption_at_1_per_μm_eV": 3.11, "onset_above_band_gap_eV": 0.04, "onset_of_direct_absorption_at_10_per_μm_eV": 3.18, "direct_absorption_at_589_nm_per_μm": 0, "efficiency_of_an_ideal_solar_cell_0.5_μm_thick_by_direct_absorption_percent": 3.4}, "structure": {"cell": {"a": 6.216, "c": 17.222}, "sites": [["Ag", "3a", 0, 0, 0], ["Ta", "3b", 0, 0, 0.5], ["Cl", "18f", 0.0199, 0.3202, 0.4214]], "relaxed_in": "r²SCAN+rVV10", "starting_structure": "a calculated one from the Alexandria database"}, "ground_state": {"method": "r²SCAN+rVV10", "program": "dft", "energy_above_hull_meV_per_atom": 0, "magnetic_order": "none"}, "notes_on_the_results": {"notes": ["Every transition is moved up by 0.90 eV, which makes the least direct gap 3.07 eV, as in HSE06. That is also its band gap.", "The transition across r²SCAN+rVV10's least direct gap, at the zone-boundary point k = (0, 0.5, 1), is forbidden or nearly so: its Kane energy 2|p|²/m is under 0.01 eV. The first transition at that point whose mean Kane energy is 1 eV or more lies 1.58 eV higher.", "The polarisations' onsets lie close together: their spread, from where one reaches 1 per μm to where all do, is 0.02 eV.", "Up to 10 eV, the mean ε₂, smoothed by 0.1 eV, has peaks of 5.7 at 3.6 eV, 5.0 at 4.6 eV, 3.2 at 8.1 eV and 3.2 at 9.0 eV.", "Sunlight (AM1.5G) offers 1.5 mA/cm² above the band gap of 3.07 eV, of which a film 500 nm thick on a mirror, with no reflection at its front, absorbs 1.3. With only the radiative loss of a perfect absorber with that gap, a film's efficiency would be 3.4%."]}, "run_times": {"this_property": ["HSE06 single point with band energies (8 atoms, 4×4×4 k-mesh, bands at 2 k-points): 18 s on 16 vCPUs (Intel Xeon).", "r²SCAN+rVV10 single point with independent-particle optics (8 atoms, 98 k-points, 78 bands, k·p interpolation between the k-points): 30 s on 4 vCPUs (AMD EPYC).", "r²SCAN+rVV10 single point with independent-particle optics (8 atoms, 98 k-points, 1 k-point for the optics, 20 empty bands): 23 s on 4 vCPUs (AMD EPYC).", "Together these used 8.3 vCPU-minutes."]}}